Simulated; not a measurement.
{"formula": "SnF3", "space_group": "Fm-3m", "property": "effective masses", "method": {"name": "r²SCAN without spin–orbit coupling or phonons, as the bare bands' conductivity masses, averaged over each edge's carriers at 300 K", "program": "The DFT code and BoltzTraP2 26.3.1", "known_error": "In our tests against HSE06 with spin–orbit coupling, r²SCAN's mean masses were 8% off for the electrons of 12 semiconductors and 13% off for the holes of nine, which were mostly too light."}, "notes": ["The distance to the next band is the least at one k-point, among the states within 0.1 eV of the edge.", "The remaining notes are on the crystal's structure and ground state.", "A real form can lie above another if it is made at high pressure or temperature. DFT can also misrank two forms, as r²SCAN puts rutile above anatase, and hcp Co above bcc.", "The gap of a halide in r²SCAN is typically 25 to 35% too narrow, by our tests."], "caution": "The crystal's structure or ground state is in some doubt; see the notes after the results.", "values": {"electron_mass_mₑ": 0.52, "electron_density_of_states_mass_mₑ": 1.3, "effective_density_of_conduction_states_at_300_K_per_cm3": 3.8e+19, "conduction_bottom_at": "L", "distance_to_the_next_conduction_band_eV": 2.88, "hole_mass_mₑ": 1.3, "hole_density_of_states_mass_mₑ": 7.7, "effective_density_of_valence_states_at_300_K_per_cm3": 5.4e+20, "valence_top_at": "X", "distance_to_the_next_valence_band_eV": 2.77}, "structure": {"cell": {"a": 8.702}, "sites": [["Sn", "4a", 0, 0, 0], ["Sn", "4b", 0.5, 0.5, 0.5], ["F", "24e", 0.2274, 0, 0]], "relaxed_in": "r²SCAN", "starting_structure": "a calculated one from the Materials Project"}, "ground_state": {"method": "r²SCAN", "program": "dft", "energy_above_hull_meV_per_atom": 36, "magnetic_order": "none"}, "notes_on_the_results": {"notes": ["The remaining notes are on the crystal's structure and ground state.", "The crystal lies 36 meV per atom above another structure of this formula, one built by analogy with a form of SnGeF₆, in space group C2/c."]}, "run_times": {"this_property": ["r²SCAN single point with band energies, 3 runs (8 atoms, 4×4×4 k-mesh): from 4 s (bands at 20 k-points) to 8 s (bands at 109 k-points) on 4 vCPUs (Intel Xeon), summing to 18 s.", "r²SCAN single point with band energies, 3 runs (8 atoms, 4×4×4 k-mesh): from 3 s (bands at 248 k-points) to 4 s (bands at 320 k-points) on 16 vCPUs (AMD EPYC), summing to 11 s.", "BoltzTraP2, band interpolation and Boltzmann transport (8 atoms, 2 bands, 423 irreducible k-points): 13 s on 4 vCPUs (AMD EPYC).", "Together these used 5.0 vCPU-minutes."]}}